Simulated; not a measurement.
{"formula": "Sr2ZrPt7Ge3", "space_group": "I-4m2", "property": "optical response and colour of a metal", "method": {"name": "r²SCAN", "program": "dft", "known_error": "In our tests on 21 metals, its reflectance near 633 nm missed the measured one by 4 percentage points in the median, but by 19 to 28 in copper, TiN and AuAl₂, and in an earlier test by 38 in VN."}, "notes": ["The spectrum is that of independent particles, without local fields or spin–orbit coupling. The free electrons' damping isn't calculated, but taken as 0.1 eV. The transitions between bands are smeared by 0.1 eV, and their lifetimes, which would smooth peaks and dips, are left out.", "A reflectance is a flat surface's at normal incidence, and the colour is that of its mirror reflection in daylight. They and ε are means over polarisations. The film is free-standing and has that mean ε, and the sunlight is AM1.5G. The sphere is far smaller than the wavelength, and a value for a range is a mean over photon energy.", "The lowest plasmon is taken as the first energy at which ε₁ rises through zero with an ε₂ under 2, or under 5 if that zero is sharp. The strongest peak of energy loss can lie far higher. Over 8 eV ε₁ often grazes zero, so the plasmon can be many eV wide, and another zero could have counted. Its energy hasn't been tested against measurement."], "structure": {"cell": {"a": 4.119, "c": 29.263}, "sites": [["Sr", "4e", 0, 0, 0.1651], ["Zr", "2a", 0, 0, 0], ["Pt", "2b", 0, 0, 0.5], ["Pt", "4e", 0, 0, 0.2967], ["Pt", "4f", 0, 0.5, 0.0672], ["Pt", "4f", 0, 0.5, 0.5675], ["Ge", "2c", 0, 0.5, 0.25], ["Ge", "4e", 0, 0, 0.3828]], "relaxed_in": "r²SCAN", "starting_structure": "a calculated one, made by putting other elements into a structure from the Materials Project or the Crystallography Open Database and relaxing it with the learned potential PET-OMat"}, "values": {"unscreened_plasma_energy_of_free_electrons_eV": 2.93, "least_unscreened_plasma_energy_over_polarisations_eV": 1.51, "polarisation_of_plasmon_and_onset": "across c", "lowest_plasmon_eV": 13.62, "interband_onset_eV": null, "reflectance_percent": {"450 nm": 49, "550 nm": 55, "633 nm": 57, "650 nm": 57}, "permittivity_at_633_nm": {"ε1": 0.34, "ε2": 25}, "interband_ε2": {"0.5 eV": 32, "0.75 eV": 33, "1 eV": 32, "1.25 eV": 28, "1.5 eV": 27, "2 eV": 24, "3 eV": 13, "5 eV": 7.7}, "colour_CIELAB": {"L*": 79, "a*": -2, "b*": 4, "C*": 5}, "sunlight_absorbed_by_an_opaque_piece_percent": 44, "daylight_through_a_10_nm_film_percent": 20, "width_of_hyperbolic_range_eV": 0.0, "absorption_of_a_small_sphere_in_water_um2_per_um3": {"400 to 700 nm": 15, "700 to 1350 nm": 4.3}, "mean_interband_ε2_from_800_to_2500_nm": 31}, "ground_state": {"method": "r²SCAN", "program": "dft", "energy_above_hull_meV_per_atom": 3, "magnetic_order": "none"}, "notes_on_the_results": {"notes": ["The free electrons' plasma energy is 2.93 eV (3.4 across c and 1.5 along c). The plasmon is given for light polarised across c, where the crystal conducts best. That polarisation's ε₁ first rises through zero at 0.81 eV, but with an ε₂ of 36 that is too damped to count as a plasmon. The lowest zero that is sharp, or has little loss, is the plasmon at 13.62 eV.", "For light polarised across c, the ε₂ of the transitions between bands is already over 1 at 0.3 eV, the lowest energy that is looked at, so no onset is given. A clear window, in which it stays under 1 just above the plasmon, is looked for only where the plasmon lies under 5 eV.", "At 633 nm, by axis, ε is −0.49 + 24i across c and 2.0 + 28i along c.", "The absorption of a small sphere of it in water has no strong, clear peak between 0.5 and 5 eV, but rises to 63 μm² per μm³ by 5 eV. The sphere's plasmon needs ε₁ near −3.5 and a small ε₂.", "From 7.29 eV to 8 eV, the highest that is looked at, ε₁ is negative for one polarisation and positive for another, and that is the widest of several such stretches. But to count as hyperbolic it has to be larger in size than ε₂ in both, and no such range is 0.05 eV wide. Within that stretch it comes nearest at 7.99 eV, where ε is 0.40 + 4.3i across c and −0.89 + 3.8i along c."]}, "run_times": {"this_property": ["r²SCAN single point with independent-particle optics (13 atoms, 256 k-points, 128-point k-mesh for the optics, 226 bands, k·p interpolation between the k-points): 3.4 min on 4 vCPUs (AMD EPYC)."]}}